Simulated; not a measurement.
{"formula": "YSiO2N", "space_group": "C2/c", "property": "point defect", "of": {"defect": "Y vacancy", "site": ["Y", "4e", 0, 0.6551, 0.25]}, "method": {"name": "r²SCAN supercell at one k-point, searched from several starting structures in PBEsol, corrected for its size, and set against HSE06's band edges", "program": "VASP 6.6.1, with our DFT code for the band edges and the permittivity, and pydefect 0.10.1 for the correction"}, "notes": ["At a charge of −1 or above, the vacancy's holes can bond the anions around it in many ways. So further starting structures brought those anions together, or moved one towards the empty site. The most promising new structures, if any, were also relaxed in r²SCAN, and count where it finds them clearly lower. A still lower one isn't ruled out.", "Only the nearest neighbours are listed, so longer bonds may be left out.", "The remaining notes are on the crystal's structure and ground state.", "The gap in r²SCAN is typically 20 to 30% too narrow, by our tests."], "caution": "Some of these results are doubtful; see the notes after them.", "structure": {"cell": {"a": 7.03, "b": 12.197, "c": 18.19, "beta": 90.86}, "sites": [["Y", "4a", 0, 0, 0], ["Y", "4e", 0, 0.0084, 0.25], ["Y", "4e", 0, 0.3186, 0.25], ["Y", "4e", 0, 0.6551, 0.25], ["Y", "8f", 0.0196, 0.3344, 0.5006], ["Si", "8f", 0.0798, 0.1722, 0.6288], ["Si", "8f", 0.205, 0.2106, 0.1211], ["Si", "8f", 0.2161, 0.4562, 0.125], ["O", "8f", 0.1383, 0.1535, 0.1982], ["O", "8f", 0.1435, 0.1555, 0.042], ["O", "8f", 0.1641, 0.4841, 0.7028], ["O", "8f", 0.1663, 0.483, 0.5465], ["O", "8f", 0.1942, 0.1769, 0.708], ["O", "8f", 0.1966, 0.175, 0.5516], ["N", "8f", 0.0421, 0.0524, 0.8732], ["N", "8f", 0.0538, 0.2888, 0.8746], ["N", "8f", 0.0966, 0.3355, 0.123]], "relaxed_in": "r²SCAN", "starting_structure": "a measured one from the Crystallography Open Database"}, "values": {"stable_charges": null, "transition_levels": null, "formation_energy_with_fermi_level_at_valence_band_top_eV": null, "formation_energy_with_fermi_level_in_mid_gap_eV": null}, "ground_state": {"method": "r²SCAN", "program": "our DFT code", "energy_above_hull_meV_per_atom": 0, "magnetic_order": "none"}, "notes_on_the_results": {"notes": ["By its imaginary polar vibration the perfect crystal would distort at 0 K, and these numbers are for the undistorted form.", "Charges from +3 to −3 were calculated, in a supercell of 180 atoms whose images lie 12.2 Å apart. There, at one mean-value k-point, away from Γ, VASP relaxed 37 defect structures with PBEsol, and then, with r²SCAN, the best at each charge that the defect held. A relaxation stops, often at its first step in the second functional, once it is predicted to gain under 4 meV more in the first or 8 meV in the second, and that gain is counted. One that runs out of steps may have up to 50 meV left. The size correction (after Kumagai and Oba) uses a static permittivity taken as 11 to 32 by axis. In our DFT code's perturbation theory with r²SCAN a polar vibration is imaginary, at 31i cm⁻¹, so the crystal has no static permittivity of its own, and that vibration is taken as real and very soft. Of three sites it is on the one that is lowest at a charge of −3, by 0.06 and 0.09 eV in PBEsol. Its other charges were started only there, and on another site its levels may differ. Of the five sites that Y has, only three were calculated.", "The band edges are HSE06's, by our DFT code, 5.8 eV apart. Aligned by the mean electrostatic potential, HSE06's valence-band top lies 0.67 eV below r²SCAN's, and its conduction-band bottom 0.31 eV above r²SCAN's, whose gap is 4.80 eV with the supercell's settings. Unless it is said below, a deep level stays put while those edges move, so its depth changes by that edge's shift.", "The defect's levels aren't settled, since at a charge of −2 a run didn't finish or didn't settle.", "The study goes on without counting those runs of the defect, so none of the numbers below is settled. As the Fermi level rises through the gap, the defect's charge goes from +3 to −2, then −3. (+3/−2) isn't settled: at a charge of +2, its electron might trap itself in so polar a crystal, and no distortion that would trap it was calculated. (−2/−3) lies 1.91 eV above the valence-band top and 3.86 eV below the conduction-band bottom: its hole traps itself on a single N (one with 2 Si and 1 Y neighbours). That comes from the closed shell's own orbital, counted from the band edge, which avoids the self-interaction that spreads such a carrier. This level moves with that edge, so HSE06's shift is no part of its depth.", "At a charge of −3, its 6 nearest O (at first 2.23 to 2.70 Å away) move about 0.2 Å outwards, and its 2 nearest N (at first 2.39 Å away) move about 0.1 Å outwards. At a charge of +3, one N atom nearby moves 2.6 Å, into the empty site, and then has 1 N at 1.29 Å and 1 O at 1.35 Å. At a charge of −2 the defect has the trapped hole. 69% of its orbital is on one N, with 6% on one Y nearby. The N's 2 bonds to Si, of 1.68 Å, lengthen by 0.06 Å, and its bond to Y, of 2.26 Å, lengthens by 0.16 Å.", "Formation energy, not settled: 4.87 eV with the Fermi level in mid-gap (5.66 eV at the valence-band top and −3.78 eV at the conduction-band bottom), under the conditions of growth that favour the defect most, with a chemical potential, counted from the element at 0 K, of −3.49 eV for Y, in equilibrium with N₂ gas at 1000 K and 1 bar, solid Si₃N₄ from the Materials Project and solid Y₂SiO₅ from the Materials Project. Under the conditions that favour it least, it costs 1.24 eV more. Where the energy is below zero, the defect would form until it had moved the Fermi level.", "At a charge of −2 the defect can capture an electron from the conduction-band bottom, which frees 3.86 eV. Its luminescence isn't settled, since its levels aren't, so these numbers are only for information. The atoms then move, by 2.0 amu^½ Å in mass-weighted distance, and give 1.13 eV to phonons, so the emission peaks at 2.74 eV. Of that relaxation, 0.34 eV is the correction for the cell's size, mostly for the ions' polarisation beyond it. The motion and its forces are only those within the cell. By the forces that set off that motion, the phonons' mean energy is 82 meV, and so the Huang–Rhys factor is 14. That makes the band 0.72 eV wide at half its height in the cold, and 0.75 eV at 300 K. The two states' parabolas cross 1.7 eV up, which is the classical barrier to capture without light. Any error in HSE06's gap passes into these energies.", "These further numbers aren't settled. States at a charge of +2 and +1 aren't counted, since this method can't put a further, loosely held hole on the same footing as the trapped first one. If they are counted, then by r²SCAN's own states, at +3, +2, +1, 0, −1 and −3, without the trapped one, (+3/+2) lies 0.81 eV above the valence-band top, (+2/−1) lies 1.32 eV above the valence-band top and the metastable (+2/+1) lies 2.57 eV above the valence-band top."], "on_the_method": {"known_error": "This sort of defect wasn't checked systematically, but donors' levels deeper than 0.1 eV were 0.4 eV from measured ones on average, and anion vacancies' 0.6 eV; formation energies were 0.5 eV off for Schottky and Frenkel pairs, nearly all in halides, and a like calculation of neutral oxygen vacancies was 0.8 eV off."}}, "run_times": {"this_property": ["Our DFT code, r²SCAN single point (60 atoms, 12 k-points): 6 s on 16 vCPUs (AMD EPYC).", "Our DFT code, HSE06 single point with band energies (60 atoms, 9 k-points, bands at 4 k-points): 9.0 min on 16 vCPUs (AMD EPYC).", "Our DFT code, r²SCAN single point with band energies (60 atoms, 30 k-points, bands at 4 k-points): 13 s on 16 vCPUs (AMD EPYC).", "Our DFT code, r²SCAN DFPT Γ-point phonons, permittivity and Born charges with their ground state (60 atoms, 12 k-points, further k-points of its own for the field's response): 3.6 min on 16 vCPUs (AMD EPYC).", "pydefect, finite-size charge corrections, 51 runs: 2 to 5 s each on 4 vCPUs, summing to 2.6 min.", "Its runs, timed or not, include those on the perfect crystal, and any on an element, but not those behind its hull of competing phases."]}}